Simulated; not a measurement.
{"formula": "Eu2Cu(SO4)2(TeO3)2", "space_group": "P-1", "property": "band gap", "method": {"name": "HSE06, without phonons or spin–orbit coupling", "program": "dft", "known_error": "In our tests on 44 magnetic insulators of 3d metals, HSE06 missed the measured gap, mostly an edge of absorption, by 0.7 eV on average, and was usually too wide."}, "notes": ["The least direct gap is taken within one spin.", "HSE06 with spin–orbit coupling isn't set up here for magnets.", "Spin–orbit coupling, which is left out, splits a partly filled f shell, and may change this gap markedly.", "Coordinates of k are in the reciprocal axes of the conventional cell.", "The remaining notes are on the crystal's structure and ground state.", "r²SCAN can make the volume of a compound of divalent Eu 5% too small. It also binds trivalent Eu too weakly, by about 0.6 eV for each Eu atom beyond its usual error, in our test against measurement.", "r²SCAN can give a metal moments that are too large, or that the real one lacks, and can choose the wrong order."], "caution": "The crystal's structure or ground state is in some doubt; see the notes after the results.", "values": {"band_gap_eV": 1.85, "gap_type": "indirect, but nearly direct", "valence_top_at": "zone-boundary point k = (0, 0.5, 0.5)", "conduction_bottom_at": "zone-boundary point k = (0.5, 0, 0)", "least_direct_gap_eV": 1.87, "least_direct_gap_at": "zone-boundary point k = (0, 0.5, 0.5)", "band_gap_with_spin_orbit_eV": null}, "structure": {"cell": {"a": 5.169, "b": 7.976, "c": 8.287, "alpha": 61.48, "beta": 74.55, "gamma": 85.27}, "sites": [["Eu", "2i", 0.0646, 0.2506, 0.5178], ["Cu", "1a", 0, 0, 0], ["Te", "2i", 0.4932, 0.729, 0.1482], ["S", "2i", 0.2609, 0.7443, 0.7556], ["O", "2i", 0.1567, 0.5835, 0.7435], ["O", "2i", 0.1367, 0.7421, 0.937], ["O", "2i", 0.1888, 0.9191, 0.5957], ["O", "2i", 0.2538, 0.9288, 0.1486], ["O", "2i", 0.2677, 0.5627, 0.3858], ["O", "2i", 0.2635, 0.1796, 0.7714], ["O", "2i", 0.4454, 0.2642, 0.2726]], "relaxed_in": "r²SCAN", "starting_structure": "a measured one from the Crystallography Open Database"}, "ground_state": {"method": "r²SCAN", "program": "dft", "energy_above_hull_meV_per_atom": 0, "band_gap_eV": 0.0, "band_gap_with_spin_orbit_eV": 0.0, "magnetic_order": "ferromagnetic", "kind_of_order_is_decided_in_this_method": false}, "notes_on_the_results": {"notes": ["Both edges belong to the majority spin.", "The structure was relaxed as a metal's, since r²SCAN leaves it no gap.", "The remaining notes are on the crystal's structure and ground state.", "Its Eu has a moment of about 6 μB, which marks it as trivalent, or nearly so. The real trivalent ion has no moment in its ground state, since its orbital moment, which is left out here, cancels its spin. r²SCAN also puts its one empty majority-spin 4f level at or just above the Fermi level, which closes any real gap or makes it far too narrow.", "The magnetic order is undecided, since the lowest states are too close to rank with confidence.", "The ground state's Fermi level lies about 0.2 eV below a gap of about 1.0 eV, with 2 holes between them for every 21 atoms. r²SCAN puts europium's filled 4f states too high, which often closes a gap, and then makes its magnetic order unreliable. In that functional the crystal's electrons nearly fill whole bands, so the real one may well be a semiconductor."]}, "run_times": {"this_property": ["HSE06 single point with band energies (21 atoms, 72 k-points, bands at 4 k-points, spin-polarised): 95 s on 32 vCPUs (AMD EPYC)."]}}